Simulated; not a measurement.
{"formula": "W2RhIr5", "space_group": "Amm2", "property": "Bader charges", "method": {"name": "r²SCAN, with Bader's analysis of the density", "program": "our DFT code", "known_error": "In our tests on over 100 crystals, our DFT code's and VASP's mean charges of an element differed by 0.01 e in the median, and by about 0.3 e at most, in perchlorates, where our DFT code's match a calculation with all the electrons."}, "notes": ["A Bader charge is not an oxidation state: in a salt it's usually smaller, and in an alloy it also counts how the atoms share the space.", "Our own script averages the atoms' charges, and gives any maximum of the density on a bond between two like atoms of a non-metal or metalloid to those atoms.", "Electrons between the atoms, as in an electride, count as an atom's unless the density has a maximum there.", "The values leave out spin–orbit coupling."], "structure": {"cell": {"a": 4.389, "b": 5.504, "c": 9.52}, "sites": [["W", "2a", 0, 0, 0], ["W", "2b", 0.5, 0, 0.3325], ["Rh", "2a", 0, 0, 0.4986], ["Ir", "2b", 0.5, 0, 0.8312], ["Ir", "4d", 0, 0.2489, 0.7493], ["Ir", "4e", 0.5, 0.249, 0.5818]], "relaxed_in": "r²SCAN", "starting_structure": "a calculated one from the Open Quantum Materials Database"}, "values": {"mean_charges_e": {"W": 1.31, "Rh": -0.22, "Ir": -0.48}, "mean_basin_volumes_Å3": {"W": 12.1, "Rh": 13.6, "Ir": 15.4}}, "ground_state": {"method": "r²SCAN", "program": "our DFT code", "energy_above_hull_meV_per_atom": 0, "magnetic_order": "none"}, "run_times": {"this_property": ["Our DFT code, r²SCAN single point with Bader charges (8 atoms, 768 k-points): 42 s on 4 vCPUs (AMD EPYC)."]}}